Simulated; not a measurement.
{"formula": "LuFeO3", "space_group": "Pnma", "property": "the band gap in the modified Becke–Johnson potential, a semilocal stand-in for a hybrid", "method": {"name": "the mBJ potential, starting from the crystal as relaxed in r²SCAN+U (U = 2.5 eV on Fe)", "program": "VASP 6.6.1", "run_in": "mBJ", "in_general": "Tran and Blaha's potential (2009) is made for gaps. It is self-consistent on the ground state's structure and magnetic order, without spin–orbit coupling. In our tests against measured gaps, it erred by 0.2 eV without bias for 29 common s–p semiconductors, where r²SCAN was 0.55 too low. mBJ averaged 0.7 too low for wide-gap insulators, 0.4 for empty d shells and 1.3 for copper(I). Open d shells can be far off. VASP gives the potential and its levels, and our own scripts find the band edges.", "caveats": ["The authors of mBJ fitted its two parameters to the measured band gaps of 23 solids, and this crystal may have been among them."]}, "values": {"band_gap_in_mBJ_in_eV": 2.72, "excess_of_the_least_direct_gap_over_the_band_gap_in_mBJ_in_eV": 0}, "structure": {"cell": {"a": 5.553, "b": 7.588, "c": 5.204}, "sites": [["Lu", "4c", 0.0717, 0.25, 0.478], ["Fe", "4a", 0, 0, 0], ["O", "4c", 0.4519, 0.25, 0.6244], ["O", "8d", 0.1933, 0.5633, 0.6896]], "relaxed_in": "r²SCAN+U (U = 2.5 eV on Fe)", "starting_structure": "a measured one from the Crystallography Open Database"}, "notes_on_the_results": {"notes": ["Band gap in mBJ, by VASP, on the structure and in the magnetic order that r²SCAN+U gave: 2.72 eV, direct, at the zone-boundary point k = (0, 0.5, 0.5). Here k is in the reciprocal axes of the conventional cell.", "The potential's strength c, which follows from the cell's mean of |∇ρ|/ρ, is 1.43. Becke and Johnson's own potential has c = 1.", "Band gap in r²SCAN+U itself, by our DFT code in the ground state: 2.74 eV, direct, at the zone-boundary point k = (0, 0.5, 0.5).", "Moments within atomic spheres in mBJ: Fe 3.96 μB (r²SCAN+U has 3.93)."]}, "run_times": {"this_calculation": ["VASP, mBJ ground state and band-edge search, including its r²SCAN start (20 atoms, 54 k-points, spin-polarised): 75 min on 16 vCPUs (AMD EPYC)."]}}